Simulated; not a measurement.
{"material": "amorphous Zn₈₀Sn₁₂Hf₈ oxide", "nominal_atomic_percent": {"Hf": 3.64, "O": 54.55, "Sn": 5.45, "Zn": 36.36}, "how_its_cells_were_made": "The learned potential PET-MAD-S 1.6 cooled 6 melts of about 99 atoms (starting temperature 2300 to 2900 K) at 51 to 63 K/ps, with its pressure corrected to DFT's, to 45% of their starting temperature, and then to 300 K in a few ps. VASP, in r²SCAN+rVV10 without spin, then relaxed each glass's atoms and volume at 0 K. Springs kept the hot anions from pairing. So fast a quench leaves more disorder than a real glass has, and the composition may really crystallise or unmix.", "cell": "Number 6 of 6. One cell's values scatter about the glass's.", "atoms_in_the_cell": {"Hf": 4, "O": 54, "Sn": 5, "Zn": 36}, "structure": {"method": "A learned potential's quench, last relaxed in r²SCAN+rVV10 by our DFT code.", "cubic_cell_side_angstrom": 10.614, "positions_angstrom": {"Hf": [[7.82, 1.58, 9.75], [4.21, 8.3, 3.28], [6.4, 8.58, 10.36], [6.36, 0.88, 6.7]], "O": [[4.23, 1.07, 0.77], [7.07, 6.77, 6.69], [5.71, 6.97, 3.21], [2.51, 9.28, 2.63], [6.48, 3.1, 10.4], [3.78, 8.06, 5.26], [0.27, 10.46, 7.61], [2.7, 6.66, 0.08], [1.21, 1.07, 2.65], [8.55, 5.87, 9.5], [9.62, 0.68, 10.6], [1.15, 4.91, 8.59], [7.74, 10.58, 2.78], [8.16, 1.51, 7.78], [10.32, 9.14, 2.46], [7.44, 2.02, 5.24], [10.54, 7.85, 10.03], [5.94, 6.64, 10.11], [5.01, 8.96, 1.32], [7.61, 4.84, 4.83], [4.78, 4.39, 4.69], [1.25, 3.66, 0.59], [3.01, 6.56, 3.01], [9.42, 4.57, 6.96], [2.11, 7.99, 7.83], [9.1, 3.18, 10.11], [6.88, 0.09, 0.23], [3.79, 4.12, 9.11], [9.62, 2.81, 2.81], [4.61, 6.42, 7.55], [2.28, 5.33, 5.99], [0.85, 8.23, 4.8], [9.91, 0.26, 4.71], [8.54, 7.59, 4.14], [1.35, 2.72, 5.67], [0.46, 6.49, 1.75], [6.46, 4.21, 7.47], [4.8, 1.77, 5.81], [1.92, 9.83, 0.06], [2.29, 1.43, 8.78], [5.96, 2.22, 2.56], [5.05, 10.15, 3.69], [9.74, 7.56, 6.96], [7.97, 8.18, 0.98], [10.29, 5.5, 4.52], [8.27, 5.46, 1.79], [4.51, 9.13, 9.2], [7.71, 10.07, 5.99], [2.06, 3.99, 3.28], [2.16, 10.57, 5.47], [5.21, 9.76, 6.7], [4.11, 4.62, 1.35], [7.53, 8.89, 8.76], [5.71, 1.27, 8.61]], "Sn": [[2.05, 5.2, 1.71], [3.98, 8.28, 7.31], [8.81, 6.26, 5.74], [0.99, 10.06, 3.85], [5.84, 0.29, 2.0]], "Zn": [[1.33, 6.77, 9.22], [3.98, 0.15, 5.15], [2.04, 3.26, 9.5], [7.71, 4.51, 0.24], [5.81, 2.78, 4.37], [7.45, 7.07, 2.56], [8.9, 4.51, 3.36], [10.41, 7.22, 3.44], [9.87, 4.53, 8.87], [8.95, 9.94, 1.29], [8.57, 1.5, 3.73], [4.01, 0.54, 9.4], [5.36, 3.19, 8.64], [9.35, 0.37, 6.63], [8.43, 9.48, 4.26], [2.23, 6.83, 4.85], [4.35, 5.63, 10.27], [0.54, 4.46, 6.11], [10.32, 2.49, 0.97], [0.66, 0.07, 9.49], [1.64, 1.21, 6.89], [5.74, 5.45, 5.98], [9.4, 6.66, 0.61], [6.78, 5.89, 8.48], [9.12, 7.78, 8.75], [0.68, 8.71, 6.72], [4.72, 5.36, 3.04], [0.8, 2.62, 3.71], [2.97, 3.76, 4.99], [3.38, 8.52, 0.07], [7.95, 3.49, 6.39], [0.93, 8.43, 1.1], [3.03, 5.25, 7.71], [4.92, 2.92, 1.05], [6.97, 8.62, 6.92], [2.57, 0.42, 1.5]]}}, "density": {"method": "The volume that VASP's r²SCAN+rVV10 gave after the learned potential's quench.", "known_error": "It was 4% from the measured density (root mean square) in 45 oxide glasses and dense films.", "g_per_cm3": 6.28}, "thermal_conductivity": {"method": "Calculated by the harmonic theory of Allen and Feldman, in r²SCAN+rVV10 without spin, by our plane-wave PAW DFT code. That relaxed the cell's atoms again at its volume, to 0.003 eV/Å, and found its force constants by perturbation theory, at 500 eV and Γ. They were interpolated to 4×4×4 wavevectors, with the long-ranged forces of the Born charges. A mode's diffusivity sums its couplings to the others by the heat flux, and we gave that sum's delta function a Gaussian's standard deviation of 0.98 meV, which is four spacings of the lower half of the modes. The modes have Bose–Einstein statistics, and the structure is frozen at every temperature. Anharmonicity, the long free paths of sound waves, any electrons' heat and a film's interfaces are left out.", "known_error": "It usually reads low, and it failed its check on films. For about 55 bulk oxide glasses at room temperature, it gave a median 0.8 of the measured value, and 0.65 to 1.1 for eight in ten. About a quarter of those were measured as diffusivities, which we multiplied by our own heat capacities. For 19 oxide and nitride films the median was 0.8 too, but that range was 0.5 to 1.6, and it predicted the changes between one laboratory's films no better than assuming none. In–Zn and In–Ga–Zn oxides read 0.45 to 0.75, and no oxide of Hf or Zr could be checked. Other temperatures are nearly unchecked, and the cold values can be much lower still, as Si₃N₄'s was at 100 K.", "at_300_k_w_per_m_k": 0.797, "along_x_y_and_z_at_300_k_w_per_m_k": [0.792, 0.767, 0.833], "by_temperature_w_per_m_k": {"100 K": 0.462, "150 K": 0.599, "200 K": 0.692, "250 K": 0.754, "300 K": 0.797, "400 K": 0.849, "500 K": 0.876, "600 K": 0.892}}, "dielectric_response": {"method": "Perturbation theory in r²SCAN+rVV10 by our DFT code, on a shifted 2×2×2 mesh, with the ions' part from the harmonic modes at Γ. One soft mode can dominate that part in a cell.", "known_error": "These weren't themselves checked against measurements. In 356 oxide cells both constants were a median 2% above those of a method in VASP, whose static constant erred by about 25% against measured oxides. That one was 1.6 to 1.8 times too high for five of nine films with much La or Zr, and only 0.4 to 0.6 of the four highest measured constants, those of Nb₂O₅, SrTa₂O₆, LaLuO₃ and a bismuth borate.", "electronic_dielectric_constant": 4.2, "static_dielectric_constant": 13.3, "mean_born_charges_e": {"Hf": 4.78, "O": -2.14, "Sn": 3.98, "Zn": 2.12}}, "run_times": ["r²SCAN+rVV10 relaxation, perturbation theory with a field and Allen–Feldman sums in our DFT code (99 atoms): 599 s on 16 vCPUs (AMD EPYC)."]}